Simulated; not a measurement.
{"film": "amorphous In–Ga–Zn oxide (In:Ga:Zn = 5:1:3)", "defect": "an oxygen vacancy", "method": "Plane-wave PAW DFT in VASP 6.6.1, with the potentials In_d, Ga_d_GW, Zn, O and H, at 450 eV, in a periodic amorphous cell of about 72 metal atoms, made self-consistent at the one k-point (¼, ¼, ¼). Each run begins with a rough one in PBEsol, which in a charged cell gives a BRMIX warning, as it starts from neutral atoms. Every run is a single point at a structure that r²SCAN relaxed in our DFT code, in a cell that a learned potential had quenched. A defect's structure is a minimum from a search about one site. It needn't be the lowest there, nor its charge the stable one. The cell has one defect for about 100 O, and a uniform background cancels any charge. Its O are matched to the perfect film's by the least movement, which also names any vacant site, and a distance from the defect is from the nearest of that site and its H. r²SCAN and LAK are meta-GGAs, and HSE06 is a screened hybrid. A hyperfine coupling, as ESR or ENDOR sees it, is between the cell's one unpaired electron and a nucleus, with the atoms at rest, scalar relativity and no spin–orbit coupling. It has an isotropic (Fermi contact) part and a dipolar one, and its principal values include both. The core's polarisation is included for O, and left out for the metals. The nuclear g-factors are 5.586 for ¹H, −0.758 for ¹⁷O, 1.231 for ¹¹⁵In, 1.344 for ⁶⁹Ga and 0.350 for ⁶⁷Zn, from PySCF's table. An atom's spin is that within its own sphere, so the atoms' spins add up to less than one, and H's small sphere holds only about 37% of a neutral H atom's. The spread is the share of the atoms over which the spin lies, by the participation ratio of their spins' sizes. The pattern's standard deviation is that in field of all the ESR lines together, resolved splittings included, from the couplings of all the cell's In, Ga and H, taken as those isotopes, over all directions, at a g of 2 and in a much greater field. It isn't one line's width, and where one nucleus gives most of it, ESR may see separate lines. In, Ga and Zn count as bonded to O within 2.65, 2.35 and 2.5 Å, and to H within 2.45, 2.2 and 2.25, and H to O within 1.3.", "film's_making": "The film is modelled by 6 cubic, periodic and stoichiometric cells of 168 atoms, with no surface and no hydrogen of their own. A learned potential cooled each from a melt, at 10 K/ps from 1,900 to 700 K, at no pressure. 2 more of this film's cells were dropped for beginning to crystallise. r²SCAN relaxed the cells to zero pressure, though a cube keeps a shear stress of about 1 GPa, and aged them: it put a vacancy (neutral, and +2) or a proton at each O, or a hydride beside each metal atom, relaxed, undid that and relaxed again, and kept any form that was over 0.04 eV lower with no O–O or metal–metal bond. A wider search can still find lower ones. A sputtered or ALD film isn't made so, and its structure may differ.", "known_errors": "Such a form is almost never the stable one, and many sites have none. Of about 2,100, 99% lay over the mean of the two neighbouring charges in HSE06, and a neutral H atom by 1.7 to 3.2 eV. In eight small radicals in r²SCAN, each element's largest principal values were on average within 3% of those of PySCF with all electrons. In another, whose spin lies in a p orbital of O, r²SCAN's isotropic part there was 50% too large, and HSE06's 4%. At a Zn with spin in its d shell, the core's term that is left out can exceed the isotropic coupling. In six defects' cells in r²SCAN, four k-points moved the largest isotropic coupling by at most 3%, though in three the gap closed, so a larger cell, which wasn't tried, might not hold the electron so. LAK's and HSE06's values are at r²SCAN's structure, and would differ at their own. No second code has repeated a film.", "lab_check": "Against the largest principal values at ten nuclei, of interstitial Zn in ZnSe, H in CaF₂, muonium in MgO and the radicals ZnH, GaO and InO, HSE06's median miss was 5%, with eight within 30%, which passes our bars of 15% and three quarters. r²SCAN's was 5%, and LAK's 6%. But the only Ga and In among them, in GaO and InO, were 46 and 68% too small in HSE06, 30 and 44% in r²SCAN, and 10 and 12% in LAK. We found no measured coupling of a vacancy, or in a film.", "series": "Hyperfine couplings: oxygen vacancies in amorphous In–Ga–Zn oxide (In:Ga:Zn = 5:1:3)", "cell": {"name": "cell 5, site 82", "atoms_with_no_defect": "In40 Ga8 Zn24 O96", "side_Å": 12.97, "film's_density_g/cm³": 6.31}, "charge": "+1", "metals_about_the_vacant_site_in_the_perfect_film": "In4", "atoms_within_4_Å_of_the_defect_or_described_below,_by_their_numbers_in_this_cell,_xyz_in_Å": "the vacant site: 0.00 0.00 0.00; In 32: -0.03 -0.53 1.91; In 24: 1.36 1.40 -0.52; In 27: 0.07 -2.06 -0.96; O 152: -0.54 2.60 -0.71; O 100: 0.08 -2.53 1.10; O 117: -0.48 1.71 2.28; O 145: 1.06 0.71 -2.65; O 165: 2.24 -0.40 1.92; O 114: -2.02 -2.25 -0.58; O 146: -2.07 -1.32 2.10; O 125: -3.06 0.63 -1.19; O 102: 2.15 -2.00 -1.61; O 155: 3.34 0.62 -0.39; O 118: 1.90 2.87 1.01; In 3: -1.78 2.13 -2.33; In 6: -1.64 3.09 1.07; Ga 41: -3.40 -1.14 -1.03; O 73: -0.19 -2.21 -3.03; Zn 50: -0.13 -0.42 -3.90; Zn 59: 2.64 -0.54 -2.86; In 38: -2.05 -3.32 1.33", "about_this_form": ["In r²SCAN this form's highest filled level lies over the conduction edge or within 0.6 eV of it, so in a larger cell the band may take its electrons."], "electrons": "one more than O²⁻, OH⁻, H⁻ and H₂ need", "spin's_spread": {"r²SCAN": 0.096, "LAK": 0.087, "HSE06": 0.079}, "atom_with_the_most_spin_in_its_sphere": {"r²SCAN": "In 24", "LAK": "In 24", "HSE06": "In 24"}, "nuclei,_which_are_any_H_and_the_atoms_with_the_most_spin_or_contact_density": [{"nucleus": "¹¹⁵In of atom 24", "neighbours": "O at 2.12, 2.19, 2.21, 2.26 and 2.26 Å; nearest metal In at 3.11 Å", "from_the_defect_Å": 2.02, "in_the_perfect_film": "O at 2.11, 2.13, 2.17, 2.20, 2.23 and 2.34 Å; nearest metal In at 3.12 Å", "moved_from_there_Å": 0.18, "spin_in_s,_p_and_d": {"r²SCAN": "0.049 0.038 0.007", "LAK": "0.051 0.042 0.007", "HSE06": "0.057 0.039 0.008"}, "isotropic_coupling_MHz": {"r²SCAN": 1451, "LAK": 1383, "HSE06": 1583}, "principal_values_MHz": {"r²SCAN": [1407, 1409, 1537], "LAK": [1334, 1336, 1479], "HSE06": [1535, 1537, 1678]}}, {"nucleus": "¹¹⁵In of atom 32", "neighbours": "O at 2.07, 2.16, 2.19, 2.27 and 2.32 Å; nearest metal Zn at 2.94 Å", "from_the_defect_Å": 1.99, "in_the_perfect_film": "O at 2.07, 2.11, 2.17, 2.20, 2.26 and 2.29 Å; nearest metal Zn at 2.86 Å", "moved_from_there_Å": 0.3, "spin_in_s,_p_and_d": {"r²SCAN": "0.040 0.030 0.006", "LAK": "0.041 0.033 0.006", "HSE06": "0.046 0.031 0.007"}, "isotropic_coupling_MHz": {"r²SCAN": 1203, "LAK": 1116, "HSE06": 1289}, "principal_values_MHz": {"r²SCAN": [1166, 1169, 1273], "LAK": [1075, 1078, 1194], "HSE06": [1249, 1252, 1367]}}, {"nucleus": "¹⁷O of atom 165", "neighbours_(and_how_many_O_each_metal_has)": "Ga at 1.81 Å (4 O), Zn at 1.94 Å (4 O), In at 2.27 Å (5 O)", "from_the_defect_Å": 2.98, "in_the_perfect_film": "Ga at 1.79 Å (4 O), Zn at 1.92 Å (5 O), In at 2.20 Å (6 O)", "moved_from_there_Å": 0.17, "spin_in_s,_p_and_d": {"r²SCAN": "0.006 0.043 0.000", "LAK": "0.006 0.045 0.000", "HSE06": "0.006 0.042 0.000"}, "isotropic_coupling_MHz": {"r²SCAN": -49.4, "LAK": -51.3, "HSE06": -52.7}, "principal_values_MHz": {"r²SCAN": [-40.9, -41.2, -66.2], "LAK": [-42.9, -43.3, -67.6], "HSE06": [-44.1, -44.4, -69.6]}}, {"nucleus": "¹⁷O of atom 145", "neighbours_(and_how_many_O_each_metal_has)": "Zn at 2.03 Å (4 O), Zn at 2.06 Å (4 O), In at 2.24 Å (5 O), In at 2.26 Å (5 O)", "from_the_defect_Å": 2.94, "in_the_perfect_film": "Zn at 2.01 Å (4 O), Zn at 2.02 Å (4 O), In at 2.22 Å (5 O), In at 2.23 Å (6 O)", "moved_from_there_Å": 0.2, "spin_in_s,_p_and_d": {"r²SCAN": "0.004 0.035 0.000", "LAK": "0.004 0.039 0.000", "HSE06": "0.004 0.034 0.000"}, "isotropic_coupling_MHz": {"r²SCAN": -32.9, "LAK": -34.2, "HSE06": -34.6}, "principal_values_MHz": {"r²SCAN": [-26.1, -26.2, -46.3], "LAK": [-27.2, -27.4, -48.1], "HSE06": [-27.7, -27.9, -48.2]}}, {"nucleus": "¹¹⁵In of atom 27", "neighbours": "O at 2.09, 2.12, 2.14, 2.17 and 2.29 Å; nearest metal In at 3.03 Å", "from_the_defect_Å": 2.27, "in_the_perfect_film": "O at 2.09, 2.11, 2.16, 2.16, 2.23 and 2.42 Å; nearest metal In at 3.07 Å", "moved_from_there_Å": 0.14, "spin_in_s,_p_and_d": {"r²SCAN": "0.012 0.017 0.007", "LAK": "0.011 0.018 0.008", "HSE06": "0.014 0.018 0.007"}, "isotropic_coupling_MHz": {"r²SCAN": 344, "LAK": 289, "HSE06": 383}, "principal_values_MHz": {"r²SCAN": [319, 323, 389], "LAK": [262, 266, 340], "HSE06": [356, 360, 433]}}, {"nucleus": "¹¹⁵In of atom 38", "neighbours": "O at 2.14, 2.18, 2.27, 2.28, 2.31 and 2.33 Å; nearest metal In at 3.15 Å", "from_the_defect_Å": 4.12, "in_the_perfect_film": "O at 2.18, 2.20, 2.22, 2.23, 2.33, 2.33 and 2.57 Å; nearest metal In at 3.20 Å", "moved_from_there_Å": 0.26, "spin_in_s,_p_and_d": {"r²SCAN": "0.004 0.000 0.001", "LAK": "0.003 0.000 0.001", "HSE06": "0.004 0.000 0.001"}, "isotropic_coupling_MHz": {"r²SCAN": 113, "LAK": 89, "HSE06": 108}, "principal_values_MHz": {"r²SCAN": [113, 113, 114], "LAK": [88, 89, 90], "HSE06": [107, 108, 109]}}], "ESR_pattern's_standard_deviation_mT": {"whole": {"r²SCAN": 198.1, "LAK": 185.8, "HSE06": 214.4}, "without_the_nucleus_that_adds_most": {"r²SCAN": 130.5, "LAK": 119.8, "HSE06": 139.7}}, "run_times": ["r²SCAN single point with spin, and hyperfine couplings, in VASP (167 atoms): 1,355 s on 16 vCPUs (Intel Xeon).", "LAK single point with spin, and hyperfine couplings, in VASP (167 atoms): 1,532 s on 16 vCPUs (Intel Xeon).", "HSE06 single point with spin, and hyperfine couplings, in VASP (167 atoms): 4,129 s on 32 vCPUs (AMD EPYC)."]}